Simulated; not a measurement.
{"formula": "NaBaPaO4", "space_group": "Imma", "property": "band gap", "method": {"name": "HSE06, without phonons or spin–orbit coupling, but for the values that name the coupling", "program": "dft", "known_error": "In our three tests on gaps that end in an empty f level, HSE06 without spin–orbit coupling lay 0 to 1.1 eV above the measured optical gap."}, "notes": ["HSE06's band edges were sought on its k-mesh, at points where the ground state's bands lie at or near their edges, and where its own levels pointed to a narrower gap. So a place that symmetry doesn't fix is usually taken from those bands, and is only rough.", "The change that spin–orbit coupling makes to the gap is from HSE06 made self-consistent with it.", "Coordinates of k are in the reciprocal axes of the conventional cell.", "The remaining notes are on the crystal's structure and ground state.", "Few compounds of Pa have been made, so a missing competing phase is likelier than usual."], "structure": {"cell": {"a": 7.211, "b": 7.239, "c": 9.854}, "sites": [["Na", "4c", 0.25, 0.25, 0.25], ["Ba", "4e", 0, 0.25, 0.639], ["Pa", "4a", 0, 0, 0], ["O", "8h", 0, 0.0254, 0.2075], ["O", "8i", 0.1921, 0.25, 0.9927]], "relaxed_in": "r²SCAN", "starting_structure": "a calculated one from the Alexandria database"}, "values": {"band_gap_eV": 4.85, "gap_type": "indirect", "valence_top_at": "near k = (0.55, 0, 0)", "conduction_bottom_at": "Γ", "least_direct_gap_eV": 5.0, "least_direct_gap_at": "Γ", "band_gap_with_spin_orbit_eV": 4.68, "least_direct_gap_with_spin_orbit_eV": 4.75}, "ground_state": {"method": "r²SCAN", "program": "dft", "energy_above_hull_meV_per_atom": 70, "band_gap_eV": 3.65, "band_gap_with_spin_orbit_eV": 3.47, "magnetic_order": "none"}, "run_times": {"this_property": ["HSE06 single point with band energies, 2 runs (14 atoms): 29 s (16 k-points, bands at 1 k-point) and 56 s (3×3×3 k-mesh, bands at 6 k-points) on 16 vCPUs (Intel Xeon).", "HSE06+SOC single point with band energies (14 atoms, 16 k-points, bands at 1 k-point): 83 s on 16 vCPUs (AMD EPYC).", "Together these used 45 vCPU-minutes."]}}